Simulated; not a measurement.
{"formula": "AuIn5S8", "space_group": "F-43m", "property": "lattice thermal conductivity", "of": {"temperature_K": 600}, "method": {"name": "the phonons' Boltzmann equation with three-phonon, four-phonon and isotope scattering, and wave-like tunnelling between branches, on forces from r²SCAN", "program": "The DFT code, phono3py 4.13 and FourPhonon 1.3, with our own scripts for the force constants", "known_error": "In our tests near 300 K, some in PBEsol, crystals that were too anharmonic for this method or had imaginary modes came out at 0.3 to 4 times the measured value."}, "notes": ["The crystal is taken as perfectly ordered, and any mixing of its elements on one kind of site, as in a solid solution, would usually lower the conductivity, and greatly if their masses differ widely.", "An element's sites are numbered in the order in which the structure lists them.", "Wavevectors q are in the reciprocal axes of the conventional cell.", "The values leave out spin–orbit coupling.", "The remaining notes are on the crystal's structure and ground state.", "The ground state's two gaps alone don't show whether spin–orbit coupling has inverted the bands."], "caution": "Some of these results are doubtful; see the notes after them.", "values": {"conductivity_W_per_m_K": null}, "structure": {"cell": {"a": 10.857}, "sites": [["Au", "4a", 0, 0, 0], ["In", "4c", 0.25, 0.25, 0.25], ["In", "16e", 0.6305, 0.6305, 0.6305], ["S", "16e", 0.3838, 0.3838, 0.3838], ["S", "16e", 0.8684, 0.8684, 0.8684]], "relaxed_in": "r²SCAN", "starting_structure": "a calculated one from the Alexandria database"}, "ground_state": {"method": "r²SCAN", "program": "dft", "energy_above_hull_meV_per_atom": 22, "magnetic_order": "none"}, "notes_on_the_results": {"notes": ["The conductivity isn't settled, since at 600 K the calculated widths of its phonons are on average 22.2% of their frequencies, counting none as over 100%, and we trust this perturbation theory only up to 8%. Without four-phonon scattering, whose calculated rates are unsure once they are so high, the mean width would be 14.7%. The fitted force constants give no imaginary phonon.", "The solution itself came to 0.42 W/(m K), as a mean over directions. That and the figures below may be far off, and count as no values. In our tests, crystals that were too anharmonic mostly came out at 0.4 to 0.9 times their measured conductivities, but CuI at 4 times. The force constants were fitted to the forces in 56 randomly displaced supercells, without the long-range forces of Born charges, for which the crystal's gap in r²SCAN is too narrow.", "The heat capacity is 1.78 MJ/(m³ K). In displacements as large as classical thermal motion's, the cubic forces are 29% of the harmonic ones. The strongest bonds set that figure, which says little of a loosely held atom. Over all the modes, most of which carry little heat, the phonons' widths are on average 22.2% of their frequencies, and would be 14.7% without four-phonon scattering. Four-phonon collisions make 24% of the scattering of those that carry the heat.", "Half of the heat is carried by phonons below 108 cm⁻¹, and nine tenths below 243, in a spectrum that reaches 366. Half is carried by free paths of over 0.48 nm, in modes that hold 9.1% of the heat capacity. Half is carried by phonons that are faster than 1.2 km/s, and half by those that live longer than 0.37 ps. These medians follow whichever modes still carry the heat, so more scattering can raise them.", "By frequency, 44% of the heat is carried below 100 cm⁻¹, and from there, in steps of 50 cm⁻¹, the shares are 26, 10, 11 and 7%, with 1% above 300. By branch, counted from the lowest at each wavevector, the first 6 carry 2, 2, 1, 2, 3 and 6%, and the other 36 together 83%.", "These are the 8 modes with the largest shares of the heat on this mesh of 729 wavevectors, each with its number of equivalent wavevectors, its frequency, speed and lifetime, and their joint share: branch 11 at q = (4/9, 2/9, 2/9), ×24, 82 cm⁻¹, 3.7 km/s, 0.70 ps, 3.4%; branch 11 at q = (5/9, 1/3, 1/9), ×48, 91 cm⁻¹, 2.5 km/s, 0.60 ps, 2.6%; branch 14 at q = (2/3, 4/9, 2/9), ×48, 112 cm⁻¹, 2.1 km/s, 0.73 ps, 2.4%; branch 11 at q = (5/9, 1/9, 1/9), ×24, 81 cm⁻¹, 2.5 km/s, 0.94 ps, 2.0%; branch 12 at q = (4/9, 4/9, 2/9), ×24, 99 cm⁻¹, 2.8 km/s, 0.49 ps, 1.4%; branch 6 at q = (2/3, 4/9, 2/9), ×48, 55 cm⁻¹, 1.1 km/s, 1.5 ps, 1.3%; branch 14 at q = (4/9, 4/9, 4/9), ×8, 112 cm⁻¹, 3.2 km/s, 1.00 ps, 1.2%; branch 11 at q = (2/3, 2/9, 0), ×24, 91 cm⁻¹, 2.5 km/s, 0.46 ps, 1.0%. The modes nearest Γ also stand for the longer waves that the mesh misses, so their shares, and those of the lowest frequencies, depend on the mesh. The four-phonon rates are sampled at random, so the lifetime and share of a mode that is scattered mostly that way can be far off.", "It would be 14% higher without four-phonon scattering, the same with one isotope of each element, and the same by relaxation times. Tunnelling between modes gives 68% of it, or 0.29 W/(m K), which is left out of the shares of the heat above. In grains of 100 nm, whose walls scatter every phonon, it is 0.42 W/(m K), or 100% as much. That includes 0.29 W/(m K) of tunnelling, which was calculated again with the walls' scattering added to the modes' widths. Of the heat in those grains, tunnelling aside, half is carried below 109 cm⁻¹ and nine tenths below 243, and the lowest three branches carry 5%. Tunnelling isn't calculated again for the mean values without four-phonon scattering and with one isotope of each element, but is held at 0.29 W/(m K).", "By the fitted force constants, the lowest optical mode at Γ is 38 cm⁻¹, with 73% of its kinetic energy on Au and 18% on In (17% on In2); and the lowest mode of the waves that double the cell, at L, is 22 cm⁻¹, moving the atoms mostly across the wavevector, with 70% of its kinetic energy on Au and 22% on In (21% on In2). Under 40 cm⁻¹ the fit can be off by tens of cm⁻¹, and can hide a weak instability. A mode can be low because its atoms are heavy, so these shares needn't show which atom is held most loosely.", "At 600 K its phonons are strongly damped. Heat then also shifts their frequencies, which is left out, and can change the value by a third or more.", "A separate calculation of its harmonic spectrum, by frozen waves, found no imaginary mode at its own wavevectors.", "The remaining notes are on the crystal's structure and ground state.", "In r²SCAN, a gap as narrow as this crystal's is often half the real one, or less."]}, "run_times": {"this_property": ["Drawing of randomly displaced supercells: 1 s on 4 vCPUs (AMD EPYC).", "r²SCAN single point, 60 runs: from 14 s (56 atoms, 16 k-points) to 84 s (70 atoms, 36 k-points) on 16 vCPUs, summing to 32 min.", "phono3py and FourPhonon, phonon Boltzmann transport with three-phonon scattering and randomly sampled four-phonon processes, after a fit of force constants to given forces (14 atoms, 729 three-phonon q-points): 92 s on 16 vCPUs (AMD EPYC).", "Together these used 8.9 vCPU-hours."]}}